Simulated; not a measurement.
{"formula": "Sr3Mn2TiO9", "space_group": "P-3m1", "property": "electric field gradients and quadrupole couplings", "method": {"name": "r²SCAN+U (U = 1.7 eV on Mn and 1.4 eV on Ti)", "program": "dft", "known_error": "In our tests on 74 crystals, none a known magnet or with a U, 83 quadrupole couplings lay typically 10% from the measured ones, but small ones can be far off, and in four salts with nearly degenerate d orbitals Fe's Mössbauer splittings were mostly 1.6 to 3 times too large."}, "notes": ["The gradients are for atoms at rest. Vzz is the tensor's principal value of largest size. A coupling is the size of eQVzz/h, for the isotope's tabulated quadrupole moment Q (Stone, IAEA, INDC(NDS)-0833, 2021). A site's number counts its element's sites in the structure's order.", "The gradients are those of the magnetic state, whose order, uneven filling of the orbitals or slight distortion can give a site a gradient or an asymmetry that the structure's symmetry forbids. Where it makes a site's atoms differ, the largest is given. An NQR line leaves out the hyperfine field of that order, which would split it.", "The remaining notes are on the crystal's structure and ground state.", "In our tests on oxides, the gap in r²SCAN with a U missed measured ones by 0.5 eV on average, and was about as often too wide as too narrow.", "r²SCAN+U can choose the wrong magnetic order, or give one to a crystal that really has none."], "structure": {"cell": {"a": 5.42, "c": 6.64}, "sites": [["Sr", "1a", 0, 0, 0], ["Sr", "2d", "1/3", "2/3", 0.3279], ["Mn", "2d", "1/3", "2/3", 0.8353], ["Ti", "1b", 0, 0, 0.5], ["O", "3e", 0.5, 0, 0], ["O", "6i", 0.1694, 0.8306, 0.6698]], "relaxed_in": "r²SCAN+U (U = 1.7 eV on Mn and 1.4 eV on Ti)", "starting_structure": "a calculated one from the Alexandria database"}, "values": {"sites": {"Sr1": {"Vzz_1e21_V_per_m2": 0.76, "asymmetry": 0.0, "isotope": "87Sr", "quadrupole_coupling_size_MHz": 5.58, "highest_NQR_line_MHz": 0.929}, "Sr2": {"Vzz_1e21_V_per_m2": -0.35, "asymmetry": 0.0, "isotope": "87Sr", "quadrupole_coupling_size_MHz": 2.56, "highest_NQR_line_MHz": 0.426}, "Mn": {"Vzz_1e21_V_per_m2": 0.071, "asymmetry": 0.0, "Vzz_axis": "along c", "isotope": "55Mn", "quadrupole_coupling_size_MHz": 0.567, "highest_NQR_line_MHz": 0.17}, "Ti": {"Vzz_1e21_V_per_m2": -0.045, "asymmetry": 0.0, "isotope": "49Ti", "quadrupole_coupling_size_MHz": 0.269, "highest_NQR_line_MHz": 0.058}, "O1": {"Vzz_1e21_V_per_m2": 11.7, "asymmetry": 0.0, "isotope": "17O", "quadrupole_coupling_size_MHz": 7.24, "highest_NQR_line_MHz": 2.17}, "O2": {"Vzz_1e21_V_per_m2": 7.97, "asymmetry": 0.0, "isotope": "17O", "quadrupole_coupling_size_MHz": 4.93, "highest_NQR_line_MHz": 1.48}}}, "ground_state": {"method": "r²SCAN+U", "program": "dft", "energy_above_hull_meV_per_atom": 11, "magnetic_order": "antiferromagnetic"}, "notes_on_the_results": {"notes": ["By Löwdin's projections, Mn's d orbitals hold 4.97 electrons, and dxy + dx²−y² − (dxz + dyz)/2 − dz² is 0.00, with z along the axis of Vzz. These counts move charge from anions to cations, so they compare only between sites with like neighbours, and to about 0.03 electron. A positive imbalance makes Vzz more positive, but uneven p orbitals, which aren't counted, often outweigh it."]}, "run_times": {"this_property": ["r²SCAN+U single point with electric field gradients (15 atoms, 288 k-points, spin-polarised): 18 s on 16 vCPUs (AMD EPYC).", "r²SCAN+U single point (15 atoms, 288 k-points, spin-polarised): 23 s on 16 vCPUs (AMD EPYC).", "Together these used 11 vCPU-minutes."]}}